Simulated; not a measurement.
{"formula": "Na3Tl3CdCl8", "space_group": "R-3m", "property": "refractive index and optical absorption", "method": {"name": "r²SCAN+rVV10 by independent particles, moved to HSE06's gap, without excitons, local fields, phonons or spin–orbit coupling", "program": "dft", "known_error": "In our tests on 54 crystals with direct gaps over 1.2 eV, it missed the refractive index measured below the gap by 3% on average, while Abbe numbers were about a quarter too high, and absorption near the edge was often only half the measured."}, "notes": ["If p, d or f levels of Tl form a band edge, spin–orbit coupling mixes them, which can brighten a weak or forbidden transition, though not one that parity forbids, and can shrink the spread between polarisations.", "The onsets share the error of HSE06's gap. In our tests on ten halides of Tl or Pb, HSE06 without spin–orbit coupling missed the measured gap by 0.3 eV on average, either way.", "In our tests on five halides of Tl or Pb, HSE06's gap with the coupling was 0.4 to 1.0 eV narrower than the measured one.", "Coordinates of k are in the reciprocal axes of the conventional cell.", "The remaining notes are on the crystal's structure and ground state.", "Without spin–orbit coupling, the gap in r²SCAN+rVV10 of a halide of Tl or Pb is typically about 10% too narrow.", "With spin–orbit coupling a gap in r²SCAN+rVV10 is usually too narrow, so it needn't be nearer the real one than the gap without."], "caution": "Some of these results are doubtful; see the notes after them.", "structure": {"cell": {"a": 8.033, "c": 22.168}, "sites": [["Na", "9d", 0.5, 0, 0.5], ["Tl", "9e", 0.5, 0, 0], ["Cd", "3b", 0, 0, 0.5], ["Cl", "6c", 0, 0, 0.2361], ["Cl", "18h", 0.1584, 0.8416, 0.5667]], "relaxed_in": "r²SCAN+rVV10", "starting_structure": "a calculated one from the Alexandria database"}, "values": {"refractive_index_at_long_wavelengths": 1.84, "electronic_permittivity": 3.39, "refractive_index_at_589_nm": 1.89, "refractive_index_at_589_nm_by_polarisation": {"across c": 1.86, "along c": 1.93}, "birefringence_at_long_wavelengths": 0.061, "birefringence_at_589_nm": 0.067, "abbe_number": 25, "onset_of_direct_absorption_at_1_per_μm_eV": 4.68, "onset_above_band_gap_eV": 0.85, "onset_of_direct_absorption_at_10_per_μm_eV": 4.81, "direct_absorption_at_589_nm_per_μm": 0, "efficiency_of_an_ideal_solar_cell_0.5_μm_thick_by_direct_absorption_percent": 0.0}, "ground_state": {"method": "r²SCAN+rVV10", "program": "dft", "energy_above_hull_meV_per_atom": 37, "magnetic_order": "none"}, "notes_on_the_results": {"notes": ["Every transition is moved up by 0.59 eV, which makes the least direct gap 4.28 eV, as in HSE06. The band gap in HSE06 is 3.83 eV, and without phonons nothing is absorbed between the two.", "The transition across r²SCAN+rVV10's least direct gap, at the zone-boundary point k = (0, 0, 1.5), is forbidden or nearly so: its Kane energy 2|p|²/m is under 0.01 eV. The first transition at that point whose mean Kane energy is 1 eV or more lies 0.52 eV higher.", "Direct absorption that is under 1 per μm, but can still matter in a thick piece, begins at the least direct gap of 4.28 eV.", "Some polarisation reaches 1 per μm at 4.68 eV, and at 4.81 eV all of them do, a spread of 0.13 eV. By axis, it is first reached at 4.68 eV across c and 4.81 eV along c.", "Up to 11 eV, the mean ε₂, smoothed by 0.1 eV, has peaks of 3.7 at 6.1 eV, 4.8 at 7.1 eV, 4.2 at 8.2 eV and 3.5 at 10.2 eV.", "Spin–orbit coupling, which is left out, narrows the least direct gap by 0.19 eV, and may move the onsets by as much."]}, "run_times": {"this_property": ["HSE06 single point with band energies (15 atoms, 16 k-points, bands at 2 k-points): 22 s on 16 vCPUs (Intel Xeon).", "r²SCAN+rVV10 single point with independent-particle optics (15 atoms, 50 k-points, 145 bands, k·p interpolation between the k-points): 68 s on 4 vCPUs (Intel Xeon).", "r²SCAN+rVV10 single point with independent-particle optics (15 atoms, 50 k-points, 1 k-point for the optics, 37 empty bands): 38 s on 4 vCPUs (Intel Xeon).", "Together these used 13 vCPU-minutes."]}}